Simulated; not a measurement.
{"formula": "Sr2AgBiO6", "space_group": "P2_1/c", "property": "elastic stiffness", "method": {"name": "r²SCAN, from the stresses under strains of about 1% with the atoms relaxed, at 0 K", "program": "dft", "known_error": "In our tests of r²SCAN on semiconductors and insulators without moments, the bulk modulus was typically 6% from the measured one (167 crystals), and the shear modulus 4%, mostly too high (57)."}, "notes": ["The constants are the independent ones, in Voigt's notation, with x along a and y in the plane of a and b.", "The first three moduli are a polycrystal's, as Hill's means of Reuss's and Voigt's bounds, and they give the sound speeds and the Debye temperature. The hydrostatic bulk modulus is a single crystal's, in the limit of zero pressure. The minimum conductivity is Cahill's estimate of what vibrations alone would carry in the same solid fully disordered, at high temperature, and isn't the crystal's.", "An elastically stable crystal can still have unstable vibrations.", "The values leave out spin–orbit coupling.", "The remaining notes are on the crystal's structure and ground state.", "In our tests on oxides and fluorides of Cu or Ag that is beyond divalent, the gap in r²SCAN was typically 45 to 65% narrower than HSE06's, which may itself be too wide."], "caution": "Some of these results are doubtful; see the notes after them.", "values": {"bulk_modulus_GPa": 86.3, "shear_modulus_GPa": 29.4, "young_modulus_GPa": 79.2, "poisson_ratio": 0.35, "elastically_stable": true, "elastic_constants_GPa": {"C11": 145, "C12": 95.8, "C13": 78.2, "C22": 178, "C23": 65.3, "C33": 79.3, "C44": 44.6, "C55": 43.0, "C66": 63.5, "C15": 29.9, "C25": 17.7, "C35": -9.4, "C46": 17.6}, "density_g_per_cm3": 6.52, "hydrostatic_bulk_modulus_GPa": 74.7, "bulk_modulus_bounds_GPa": [74.7, 97.9], "shear_modulus_bounds_GPa": [17.7, 41.1], "universal_anisotropy_index": 6.9, "bulk_over_shear_modulus": 2.93, "young_moduli_along_x_y_z_GPa": [30.3, 107, 18.0], "linear_compressibilities_along_x_y_z_per_TPa": [-3.44, 1.2, 15.6], "longitudinal_sound_speed_km_per_s": 4.39, "transverse_sound_speed_km_per_s": 2.12, "mean_sound_speed_km_per_s": 2.39, "debye_temperature_K": 288, "minimum_lattice_thermal_conductivity_W_per_m_K": 0.79}, "structure": {"cell": {"a": 5.346, "b": 5.633, "c": 11.174, "beta": 117.14}, "sites": [["Ag", "2a", 0, 0, 0], ["Sr", "4e", 0.2864, 0.0354, 0.7541], ["Bi", "2d", 0.5, 0, 0.5], ["O", "4e", 0.2113, 0.0169, 0.3025], ["O", "4e", 0.2755, 0.7334, 0.0696], ["O", "4e", 0.3344, 0.2161, 0.0719]], "relaxed_in": "r²SCAN", "starting_structure": "a calculated one from the Alexandria database"}, "ground_state": {"method": "r²SCAN", "program": "dft", "energy_above_hull_meV_per_atom": 46, "magnetic_order": "none"}, "notes_on_the_results": {"notes": ["The crystal is so anisotropic that its polycrystal's shear modulus, and what follows from that, is only a rough guide."]}, "run_times": {"this_property": ["r²SCAN relaxation in a fixed cell for the elastic constants, 9 runs (20 atoms, 75 k-points): from 15 s (5 steps) to 42 s (4 steps) on 16 vCPUs (Intel Xeon), summing to 4.4 min."]}}